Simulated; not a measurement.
{"series": "Adatoms at a B step (with a triangular microfacet) of Ag(111)", "what_changes": "the adatom", "about": "These values are gathered from the members' own records, and the series may have further members that aren't given here. A pair of members is compared in the methods that have both. The methods disagree on it if two put it in opposite orders, each by more than any stated margin, and it's otherwise too close to tell if one is within that margin. Signs are counted likewise. A percentage is null where the mean size is within the margin. Agreement between methods doesn't show that they're right.", "quantities": [{"quantity": "barrier for hopping along the step's foot, in eV", "methods_and_checks": ["Plane-wave PAW in the DFT code. Sites and paths were searched on a learned potential that was corrected to each member's first method, and were converged in every semilocal one, while any hybrid's values are single points. The steps lie only four to six rows apart, and wider terraces weren't tried. That, the slab's thinness and its k-mesh can each move a small value by a large part of itself. A barrier for hopping is the highest saddle on the lowest route that was found from the adatom's lowest site to a copy of it, less that site's energy. Against 5 measured barriers along steps, r²SCAN+rVV10's median error is 35% (0.27 eV), and against 10 measured Ehrlich–Schwoebel barriers it is 0.15 eV (120% of their mean size), with 0.68 eV the worst. PBEsol's are 39% and 136%, and RPBE's 30% and 98%. Always guessing the median measured value would err by 18% and 0.05 eV (44%), so both miss our marks. It was noticed afterwards that one measured descent probably counts from a trap at the step's brink. Counted so, r²SCAN+rVV10's median error falls to 0.10 eV (85%), which still misses. Real steps have kinks, at which descent can be easier."], "members": [{"member": "Mg", "r²SCAN+rVV10": 0.198, "PBEsol": 0.212, "RPBE": 0.175}, {"member": "Al", "note": "Its own record lists a doubt, and the adatom is only metastable on the surface.", "r²SCAN+rVV10": 0.279, "PBEsol": 0.294, "RPBE": 0.22}, {"member": "Ti", "note": "Its own record lists a doubt, and the adatom is only metastable on the surface.", "r²SCAN+rVV10": 0.248, "PBEsol": 0.276, "RPBE": 0.233}, {"member": "Cr", "r²SCAN+rVV10": 0.251, "PBEsol": 0.277, "RPBE": 0.223}, {"member": "Mn", "r²SCAN+rVV10": 0.234, "PBEsol": 0.267, "RPBE": 0.204}, {"member": "Fe", "r²SCAN+rVV10": 0.401, "PBEsol": 0.406, "RPBE": 0.324}, {"member": "Co", "r²SCAN+rVV10": 0.345, "PBEsol": 0.345, "RPBE": 0.276}, {"member": "Ni", "r²SCAN+rVV10": 0.313, "PBEsol": 0.374, "RPBE": 0.281}, {"member": "Cu", "r²SCAN+rVV10": 0.309, "PBEsol": 0.324, "RPBE": 0.24}, {"member": "Zn", "note": "Its own record lists a doubt.", "r²SCAN+rVV10": 0.246, "PBEsol": 0.259, "RPBE": 0.166}, {"member": "Zr", "note": "Its own record lists a doubt, and the adatom is only metastable on the surface.", "r²SCAN+rVV10": 0.315, "PBEsol": 0.339, "RPBE": 0.27}, {"member": "Nb", "note": "Its own record lists a doubt, and the adatom is only metastable on the surface.", "r²SCAN+rVV10": 0.255, "PBEsol": 0.299, "RPBE": 0.241}, {"member": "Mo", "note": "Its own record lists a doubt, and the adatom is only metastable on the surface.", "r²SCAN+rVV10": 0.273, "PBEsol": 0.32, "RPBE": 0.249}, {"member": "Ru", "note": "Its own record lists a doubt, and the adatom is only metastable on the surface.", "r²SCAN+rVV10": 0.466, "PBEsol": 0.5, "RPBE": 0.399}, {"member": "Rh", "note": "Its own record lists a doubt, and the adatom is only metastable on the surface.", "r²SCAN+rVV10": 0.437, "PBEsol": 0.485, "RPBE": 0.381}, {"member": "Pd", "r²SCAN+rVV10": 0.419, "PBEsol": 0.445, "RPBE": 0.336}, {"member": "Ag", "r²SCAN+rVV10": 0.322, "PBEsol": 0.341, "RPBE": 0.242}, {"member": "In", "r²SCAN+rVV10": 0.25, "PBEsol": 0.273, "RPBE": 0.159}, {"member": "Sn", "note": "Its own record lists a doubt, and the adatom is only metastable on the surface.", "r²SCAN+rVV10": 0.344, "PBEsol": 0.36, "RPBE": 0.267}, {"member": "Sb", "r²SCAN+rVV10": 0.419, "PBEsol": 0.427, "RPBE": 0.354}, {"member": "Hf", "note": "Its own record lists a doubt, and the adatom is only metastable on the surface.", "r²SCAN+rVV10": 0.366, "PBEsol": 0.35, "RPBE": 0.119}, {"member": "Ir", "note": "Its own record lists a doubt, and the adatom is only metastable on the surface.", "r²SCAN+rVV10": 0.545, "PBEsol": 0.586, "RPBE": 0.473}, {"member": "Pt", "note": "Its own record lists a doubt, and the adatom is only metastable on the surface.", "r²SCAN+rVV10": 0.541, "PBEsol": 0.568, "RPBE": 0.446}, {"member": "Au", "r²SCAN+rVV10": 0.422, "PBEsol": 0.444, "RPBE": 0.315}, {"member": "Bi", "r²SCAN+rVV10": 0.386, "PBEsol": 0.395, "RPBE": 0.327}], "agreement": {"margin": 0.02, "all methods": {"on_each_member's_sign": {"agree": 25, "disagree": 0}, "on_each_pair's_order": {"agree": 223, "disagree": 17, "too_close_to_tell": 60}}, "PBEsol against r²SCAN+rVV10": {"on_each_member's_sign": {"agree": 25, "disagree": 0}, "on_each_pair's_order": {"agree": 250, "disagree": 2, "too_close_to_tell": 48}, "mean_difference": 0.0233, "mean_absolute_difference_as_percent_of_the_mean_size": 7.2, "mean_absolute_difference_in_changes_between_members_as_percent_of_their_mean_size": 17.6}, "RPBE against r²SCAN+rVV10": {"on_each_member's_sign": {"agree": 25, "disagree": 0}, "on_each_pair's_order": {"agree": 226, "disagree": 16, "too_close_to_tell": 58}, "mean_difference": -0.0666, "mean_absolute_difference_as_percent_of_the_mean_size": 19.4, "mean_absolute_difference_in_changes_between_members_as_percent_of_their_mean_size": 40.0}}}, {"quantity": "Ehrlich–Schwoebel barrier, by a hop, in eV", "methods_and_checks": ["Plane-wave PAW in the DFT code. Sites and paths were searched on a learned potential that was corrected to each member's first method, and were converged in every semilocal one, while any hybrid's values are single points. The steps lie only four to six rows apart, and wider terraces weren't tried. That, the slab's thinness and its k-mesh can each move a small value by a large part of itself. An Ehrlich–Schwoebel barrier is the descent's saddle less that of the terrace's hop. Against 5 measured barriers along steps, r²SCAN+rVV10's median error is 35% (0.27 eV), and against 10 measured Ehrlich–Schwoebel barriers it is 0.15 eV (120% of their mean size), with 0.68 eV the worst. PBEsol's are 39% and 136%, and RPBE's 30% and 98%. Always guessing the median measured value would err by 18% and 0.05 eV (44%), so both miss our marks. It was noticed afterwards that one measured descent probably counts from a trap at the step's brink. Counted so, r²SCAN+rVV10's median error falls to 0.10 eV (85%), which still misses. Real steps have kinks, at which descent can be easier."], "members": [{"member": "Mg", "r²SCAN+rVV10": 0.312, "PBEsol": 0.319, "RPBE": 0.218}, {"member": "Al", "note": "Its own record lists a doubt, and the adatom is only metastable on the surface.", "r²SCAN+rVV10": 0.381, "PBEsol": 0.391, "RPBE": 0.311}, {"member": "Ti", "note": "Its own record lists a doubt, and the adatom is only metastable on the surface.", "r²SCAN+rVV10": 0.581, "PBEsol": 0.695, "RPBE": 0.535}, {"member": "Cr", "r²SCAN+rVV10": 0.399, "PBEsol": 0.436, "RPBE": 0.316}, {"member": "Mn", "r²SCAN+rVV10": 0.387, "PBEsol": 0.425, "RPBE": 0.298}, {"member": "Fe", "r²SCAN+rVV10": 0.464, "PBEsol": 0.517, "RPBE": 0.352}, {"member": "Co", "r²SCAN+rVV10": 0.432, "PBEsol": 0.465, "RPBE": 0.3}, {"member": "Ni", "r²SCAN+rVV10": 0.358, "PBEsol": 0.558, "RPBE": 0.348}, {"member": "Cu", "r²SCAN+rVV10": 0.377, "PBEsol": 0.355, "RPBE": 0.225}, {"member": "Zn", "note": "Its own record lists a doubt.", "r²SCAN+rVV10": 0.139, "PBEsol": 0.126, "RPBE": 0.007}, {"member": "Zr", "note": "Its own record lists a doubt, and the adatom is only metastable on the surface.", "r²SCAN+rVV10": 0.751, "PBEsol": 0.909, "RPBE": 0.695}, {"member": "Nb", "note": "Its own record lists a doubt, and the adatom is only metastable on the surface.", "r²SCAN+rVV10": 0.651, "PBEsol": 0.738, "RPBE": 0.577}, {"member": "Mo", "note": "Its own record lists a doubt, and the adatom is only metastable on the surface.", "r²SCAN+rVV10": 0.424, "PBEsol": 0.513, "RPBE": 0.344}, {"member": "Ru", "note": "Its own record lists a doubt, and the adatom is only metastable on the surface.", "r²SCAN+rVV10": 0.591, "PBEsol": 0.718, "RPBE": 0.494}, {"member": "Rh", "note": "Its own record lists a doubt, and the adatom is only metastable on the surface.", "r²SCAN+rVV10": 0.58, "PBEsol": 0.77, "RPBE": 0.505}, {"member": "Pd", "r²SCAN+rVV10": 0.66, "PBEsol": 0.637, "RPBE": 0.48}, {"member": "Ag", "r²SCAN+rVV10": 0.339, "PBEsol": 0.307, "RPBE": 0.169}, {"member": "In", "r²SCAN+rVV10": 0.289, "PBEsol": 0.271, "RPBE": 0.187}, {"member": "Sn", "note": "Its own record lists a doubt, and the adatom is only metastable on the surface.", "r²SCAN+rVV10": 0.536, "PBEsol": 0.52, "RPBE": 0.435}, {"member": "Sb", "r²SCAN+rVV10": 0.639, "PBEsol": 0.632, "RPBE": 0.537}, {"member": "Hf", "note": "Its own record lists a doubt, and the adatom is only metastable on the surface.", "r²SCAN+rVV10": 0.726, "PBEsol": 0.916, "RPBE": 0.695}, {"member": "Ir", "note": "Its own record lists a doubt, and the adatom is only metastable on the surface.", "r²SCAN+rVV10": 0.605, "PBEsol": 0.85, "RPBE": 0.537}, {"member": "Pt", "note": "Its own record lists a doubt, and the adatom is only metastable on the surface.", "r²SCAN+rVV10": 0.792, "PBEsol": 0.742, "RPBE": 0.587}, {"member": "Au", "r²SCAN+rVV10": 0.29, "PBEsol": 0.251, "RPBE": 0.099}, {"member": "Bi", "r²SCAN+rVV10": 0.617, "PBEsol": 0.625, "RPBE": 0.52}], "agreement": {"margin": 0.02, "all methods": {"on_each_member's_sign": {"agree": 24, "disagree": 0, "too_close_to_tell": 1}, "on_each_pair's_order": {"agree": 244, "disagree": 29, "too_close_to_tell": 27}}, "PBEsol against r²SCAN+rVV10": {"on_each_member's_sign": {"agree": 25, "disagree": 0}, "on_each_pair's_order": {"agree": 250, "disagree": 24, "too_close_to_tell": 26}, "mean_difference": 0.0546, "mean_absolute_difference_as_percent_of_the_mean_size": 14.7, "mean_absolute_difference_in_changes_between_members_as_percent_of_their_mean_size": 50.2}, "RPBE against r²SCAN+rVV10": {"on_each_member's_sign": {"agree": 24, "disagree": 0, "too_close_to_tell": 1}, "on_each_pair's_order": {"agree": 255, "disagree": 12, "too_close_to_tell": 33}, "mean_difference": -0.102, "mean_absolute_difference_as_percent_of_the_mean_size": 20.7, "mean_absolute_difference_in_changes_between_members_as_percent_of_their_mean_size": 28.3}}}, {"quantity": "Ehrlich–Schwoebel barrier, by exchange, in eV", "methods_and_checks": ["Plane-wave PAW in the DFT code. Sites and paths were searched on a learned potential that was corrected to each member's first method, and were converged in every semilocal one, while any hybrid's values are single points. The steps lie only four to six rows apart, and wider terraces weren't tried. That, the slab's thinness and its k-mesh can each move a small value by a large part of itself. An Ehrlich–Schwoebel barrier is the descent's saddle less that of the terrace's hop. Against 5 measured barriers along steps, r²SCAN+rVV10's median error is 35% (0.27 eV), and against 10 measured Ehrlich–Schwoebel barriers it is 0.15 eV (120% of their mean size), with 0.68 eV the worst. PBEsol's are 39% and 136%, and RPBE's 30% and 98%. Always guessing the median measured value would err by 18% and 0.05 eV (44%), so both miss our marks. It was noticed afterwards that one measured descent probably counts from a trap at the step's brink. Counted so, r²SCAN+rVV10's median error falls to 0.10 eV (85%), which still misses. Real steps have kinks, at which descent can be easier."], "members": [{"member": "Mg", "r²SCAN+rVV10": 0.104, "PBEsol": 0.129, "RPBE": 0.03}, {"member": "Al", "note": "Its own record lists a doubt, and the adatom is only metastable on the surface.", "r²SCAN+rVV10": -0.046, "PBEsol": -0.061, "RPBE": -0.014}, {"member": "Ti", "note": "Its own record lists a doubt, and the adatom is only metastable on the surface.", "r²SCAN+rVV10": 0.056, "PBEsol": 0.021, "RPBE": -0.02}, {"member": "Cr", "r²SCAN+rVV10": 0.139, "PBEsol": 0.125, "RPBE": 0.062}, {"member": "Mn", "r²SCAN+rVV10": 0.062, "PBEsol": 0.054, "RPBE": 0.006}, {"member": "Fe", "r²SCAN+rVV10": 0.057, "PBEsol": 0.028, "RPBE": 0.011}, {"member": "Co", "r²SCAN+rVV10": 0.027, "PBEsol": -0.001, "RPBE": -0.019}, {"member": "Ni", "r²SCAN+rVV10": 0.02, "PBEsol": 0.0, "RPBE": -0.032}, {"member": "Cu", "r²SCAN+rVV10": 0.049, "PBEsol": 0.075, "RPBE": 0.033}, {"member": "Zn", "note": "Its own record lists a doubt.", "r²SCAN+rVV10": 0.043, "PBEsol": 0.068, "RPBE": 0.046}, {"member": "Zr", "note": "Its own record lists a doubt, and the adatom is only metastable on the surface.", "r²SCAN+rVV10": 0.021, "PBEsol": 0.002, "RPBE": -0.011}, {"member": "Nb", "note": "Its own record lists a doubt, and the adatom is only metastable on the surface.", "r²SCAN+rVV10": -0.008, "PBEsol": -0.033, "RPBE": -0.058}, {"member": "Mo", "note": "Its own record lists a doubt, and the adatom is only metastable on the surface.", "r²SCAN+rVV10": 0.112, "PBEsol": 0.057, "RPBE": 0.034}, {"member": "Ru", "note": "Its own record lists a doubt, and the adatom is only metastable on the surface.", "r²SCAN+rVV10": 0.009, "PBEsol": -0.082, "RPBE": -0.07}, {"member": "Rh", "note": "Its own record lists a doubt, and the adatom is only metastable on the surface.", "r²SCAN+rVV10": -0.063, "PBEsol": -0.116, "RPBE": -0.126}, {"member": "Pd", "r²SCAN+rVV10": -0.011, "PBEsol": 0.004, "RPBE": -0.018}, {"member": "Ag", "r²SCAN+rVV10": 0.119, "PBEsol": 0.151, "RPBE": 0.107}, {"member": "In", "r²SCAN+rVV10": 0.049, "PBEsol": 0.052, "RPBE": 0.063}, {"member": "Sn", "note": "Its own record lists a doubt, and the adatom is only metastable on the surface.", "r²SCAN+rVV10": -0.02, "PBEsol": -0.046, "RPBE": -0.043}, {"member": "Sb", "r²SCAN+rVV10": 0.043, "PBEsol": 0.02, "RPBE": 0.008}, {"member": "Hf", "note": "Its own record lists a doubt, and the adatom is only metastable on the surface.", "r²SCAN+rVV10": 0.013, "PBEsol": 0.021, "RPBE": 0.003}, {"member": "Ir", "note": "Its own record lists a doubt, and the adatom is only metastable on the surface.", "r²SCAN+rVV10": -0.037, "RPBE": -0.035}, {"member": "Pt", "note": "Its own record lists a doubt, and the adatom is only metastable on the surface.", "r²SCAN+rVV10": -0.079, "PBEsol": -0.114, "RPBE": -0.12}, {"member": "Au", "r²SCAN+rVV10": 0.02, "PBEsol": 0.042, "RPBE": 0.019}, {"member": "Bi", "r²SCAN+rVV10": -0.023, "PBEsol": -0.038, "RPBE": -0.07}], "agreement": {"margin": 0.02, "all methods": {"on_each_member's_sign": {"agree": 11, "disagree": 0, "too_close_to_tell": 14}, "on_each_pair's_order": {"agree": 190, "disagree": 14, "too_close_to_tell": 96}}, "RPBE against r²SCAN+rVV10": {"on_each_member's_sign": {"agree": 11, "disagree": 0, "too_close_to_tell": 14}, "on_each_pair's_order": {"agree": 196, "disagree": 11, "too_close_to_tell": 93}, "mean_difference": -0.0348, "mean_absolute_difference_as_percent_of_the_mean_size": 79.0, "mean_absolute_difference_in_changes_between_members_as_percent_of_their_mean_size": 57.3}, "PBEsol against r²SCAN+rVV10": {"on_each_member's_sign": {"agree": 14, "disagree": 0, "too_close_to_tell": 10}, "on_each_pair's_order": {"agree": 197, "disagree": 5, "too_close_to_tell": 74}, "mean_difference": -0.014, "mean_absolute_difference_as_percent_of_the_mean_size": 54.2, "mean_absolute_difference_in_changes_between_members_as_percent_of_their_mean_size": 52.8}}}, {"quantity": "energy at the step's foot, from the terrace, in eV", "methods_and_checks": ["Plane-wave PAW in the DFT code. Sites and paths were searched on a learned potential that was corrected to each member's first method, and were converged in every semilocal one, while any hybrid's values are single points. The steps lie only four to six rows apart, and wider terraces weren't tried. That, the slab's thinness and its k-mesh can each move a small value by a large part of itself. It is negative where the step's foot binds the adatom more strongly than the terrace does. It wasn't checked against measurements."], "members": [{"member": "Mg", "r²SCAN+rVV10": -0.523, "PBEsol": -0.557, "RPBE": -0.442}, {"member": "Al", "note": "Its own record lists a doubt, and the adatom is only metastable on the surface.", "r²SCAN+rVV10": -0.737, "PBEsol": -0.774, "RPBE": -0.603}, {"member": "Ti", "note": "Its own record lists a doubt, and the adatom is only metastable on the surface.", "r²SCAN+rVV10": -0.773, "PBEsol": -0.858, "RPBE": -0.647}, {"member": "Cr", "r²SCAN+rVV10": -0.594, "PBEsol": -0.654, "RPBE": -0.479}, {"member": "Mn", "r²SCAN+rVV10": -0.605, "PBEsol": -0.676, "RPBE": -0.485}, {"member": "Fe", "r²SCAN+rVV10": -0.694, "PBEsol": -0.765, "RPBE": -0.543}, {"member": "Co", "r²SCAN+rVV10": -0.685, "PBEsol": -0.729, "RPBE": -0.515}, {"member": "Ni", "r²SCAN+rVV10": -0.666, "PBEsol": -0.786, "RPBE": -0.563}, {"member": "Cu", "r²SCAN+rVV10": -0.617, "PBEsol": -0.616, "RPBE": -0.411}, {"member": "Zn", "note": "Its own record lists a doubt.", "r²SCAN+rVV10": -0.495, "PBEsol": -0.508, "RPBE": -0.291}, {"member": "Zr", "note": "Its own record lists a doubt, and the adatom is only metastable on the surface.", "r²SCAN+rVV10": -0.94, "PBEsol": -1.097, "RPBE": -0.796}, {"member": "Nb", "note": "Its own record lists a doubt, and the adatom is only metastable on the surface.", "PBEsol": -0.974, "RPBE": -0.71}, {"member": "Mo", "note": "Its own record lists a doubt, and the adatom is only metastable on the surface.", "r²SCAN+rVV10": -0.678, "PBEsol": -0.821, "RPBE": -0.552}, {"member": "Ru", "note": "Its own record lists a doubt, and the adatom is only metastable on the surface.", "r²SCAN+rVV10": -0.873, "PBEsol": -1.021, "RPBE": -0.711}, {"member": "Rh", "note": "Its own record lists a doubt, and the adatom is only metastable on the surface.", "r²SCAN+rVV10": -0.921, "PBEsol": -1.027, "RPBE": -0.745}, {"member": "Pd", "r²SCAN+rVV10": -0.841, "PBEsol": -0.83, "RPBE": -0.586}, {"member": "Ag", "r²SCAN+rVV10": -0.558, "PBEsol": -0.548, "RPBE": -0.32}, {"member": "In", "r²SCAN+rVV10": -0.582, "PBEsol": -0.596, "RPBE": -0.358}, {"member": "Sn", "note": "Its own record lists a doubt, and the adatom is only metastable on the surface.", "r²SCAN+rVV10": -0.704, "PBEsol": -0.729, "RPBE": -0.532}, {"member": "Sb", "r²SCAN+rVV10": -0.637, "PBEsol": -0.657, "RPBE": -0.489}, {"member": "Hf", "note": "Its own record lists a doubt, and the adatom is only metastable on the surface.", "r²SCAN+rVV10": -1.023, "PBEsol": -1.064, "RPBE": -0.832}, {"member": "W", "note": "Its own record lists a doubt, and the adatom is only metastable on the surface.", "r²SCAN+rVV10": -0.868, "PBEsol": -1.02, "RPBE": -0.7}, {"member": "Ir", "note": "Its own record lists a doubt, and the adatom is only metastable on the surface.", "r²SCAN+rVV10": -1.067, "PBEsol": -1.14, "RPBE": -0.828}, {"member": "Pt", "note": "Its own record lists a doubt, and the adatom is only metastable on the surface.", "r²SCAN+rVV10": -1.0, "PBEsol": -1.0, "RPBE": -0.717}, {"member": "Au", "r²SCAN+rVV10": -0.632, "PBEsol": -0.625, "RPBE": -0.353}, {"member": "Bi", "r²SCAN+rVV10": -0.613, "PBEsol": -0.629, "RPBE": -0.466}], "agreement": {"margin": 0.02, "all methods": {"on_each_member's_sign": {"agree": 26, "disagree": 0}, "on_each_pair's_order": {"agree": 275, "disagree": 16, "too_close_to_tell": 34}}, "RPBE against PBEsol": {"on_each_member's_sign": {"agree": 26, "disagree": 0}, "on_each_pair's_order": {"agree": 290, "disagree": 5, "too_close_to_tell": 30}, "mean_difference": 0.232, "mean_absolute_difference_as_percent_of_the_mean_size": 29.1, "mean_absolute_difference_in_changes_between_members_as_percent_of_their_mean_size": 27.4}, "r²SCAN+rVV10 against PBEsol": {"on_each_member's_sign": {"agree": 25, "disagree": 0}, "on_each_pair's_order": {"agree": 259, "disagree": 12, "too_close_to_tell": 29}, "mean_difference": 0.056, "mean_absolute_difference_as_percent_of_the_mean_size": 7.4, "mean_absolute_difference_in_changes_between_members_as_percent_of_their_mean_size": 28.3}}}, {"quantity": "adsorption energy at the step's foot, in eV", "methods_and_checks": ["Plane-wave PAW in the DFT code. Sites and paths were searched on a learned potential that was corrected to each member's first method, and were converged in every semilocal one, while any hybrid's values are single points. The steps lie only four to six rows apart, and wider terraces weren't tried. That, the slab's thinness and its k-mesh can each move a small value by a large part of itself. An adsorption energy is from the clean slab and the free atom, and is negative where the atom binds. Against 26 measured adsorption energies of metal atoms, nearly all on metals, r²SCAN+rVV10's median error is 26% (0.53 eV; always guessing the measured median gives 15%), and it binds too strongly in 21. That misses our mark of 10%."], "members": [{"member": "Mg", "r²SCAN+rVV10": -2.23, "PBEsol": -2.259, "RPBE": -1.512}, {"member": "Al", "note": "Its own record lists a doubt, and the adatom is only metastable on the surface.", "r²SCAN+rVV10": -3.658, "PBEsol": -3.873, "RPBE": -2.908}, {"member": "Ti", "note": "Its own record lists a doubt, and the adatom is only metastable on the surface.", "r²SCAN+rVV10": -3.431, "PBEsol": -4.055, "RPBE": -2.961}, {"member": "Cr", "r²SCAN+rVV10": -2.537, "PBEsol": -2.774, "RPBE": -1.975}, {"member": "Mn", "r²SCAN+rVV10": -2.794, "PBEsol": -3.074, "RPBE": -2.066}, {"member": "Fe", "r²SCAN+rVV10": -3.184, "PBEsol": -3.512, "RPBE": -2.42}, {"member": "Co", "r²SCAN+rVV10": -3.328, "PBEsol": -3.546, "RPBE": -2.449}, {"member": "Ni", "r²SCAN+rVV10": -3.314, "PBEsol": -3.894, "RPBE": -2.672}, {"member": "Cu", "r²SCAN+rVV10": -3.397, "PBEsol": -3.371, "RPBE": -2.396}, {"member": "Zn", "note": "Its own record lists a doubt.", "r²SCAN+rVV10": -1.719, "PBEsol": -1.687, "RPBE": -0.771}, {"member": "Zr", "note": "Its own record lists a doubt, and the adatom is only metastable on the surface.", "r²SCAN+rVV10": -4.128, "PBEsol": -5.021, "RPBE": -3.576}, {"member": "Nb", "note": "Its own record lists a doubt, and the adatom is only metastable on the surface.", "r²SCAN+rVV10": -3.522, "PBEsol": -4.188, "RPBE": -2.99}, {"member": "Mo", "note": "Its own record lists a doubt, and the adatom is only metastable on the surface.", "r²SCAN+rVV10": -2.64, "PBEsol": -3.068, "RPBE": -2.033}, {"member": "Ru", "note": "Its own record lists a doubt, and the adatom is only metastable on the surface.", "r²SCAN+rVV10": -3.587, "PBEsol": -4.148, "RPBE": -2.76}, {"member": "Rh", "note": "Its own record lists a doubt, and the adatom is only metastable on the surface.", "r²SCAN+rVV10": -3.749, "PBEsol": -4.527, "RPBE": -3.105}, {"member": "Pd", "r²SCAN+rVV10": -3.901, "PBEsol": -3.81, "RPBE": -2.654}, {"member": "Ag", "r²SCAN+rVV10": -2.973, "PBEsol": -2.88, "RPBE": -1.894}, {"member": "In", "r²SCAN+rVV10": -3.134, "PBEsol": -3.206, "RPBE": -2.199}, {"member": "Sn", "note": "Its own record lists a doubt, and the adatom is only metastable on the surface.", "r²SCAN+rVV10": -3.878, "PBEsol": -4.078, "RPBE": -2.976}, {"member": "Sb", "r²SCAN+rVV10": -3.519, "PBEsol": -3.786, "RPBE": -2.683}, {"member": "Hf", "note": "Its own record lists a doubt, and the adatom is only metastable on the surface.", "r²SCAN+rVV10": -4.379, "PBEsol": -5.035, "RPBE": -3.525}, {"member": "W", "note": "Its own record lists a doubt, and the adatom is only metastable on the surface.", "r²SCAN+rVV10": -3.277, "PBEsol": -3.822, "RPBE": -2.633}, {"member": "Ir", "note": "Its own record lists a doubt, and the adatom is only metastable on the surface.", "r²SCAN+rVV10": -4.444, "PBEsol": -5.193, "RPBE": -3.624}, {"member": "Pt", "note": "Its own record lists a doubt, and the adatom is only metastable on the surface.", "r²SCAN+rVV10": -5.116, "PBEsol": -5.292, "RPBE": -3.97}, {"member": "Au", "r²SCAN+rVV10": -3.768, "PBEsol": -3.617, "RPBE": -2.519}, {"member": "Bi", "r²SCAN+rVV10": -3.23, "PBEsol": -3.561, "RPBE": -2.476}], "agreement": {"margin": 0.02, "all methods": {"on_each_member's_sign": {"agree": 26, "disagree": 0}, "on_each_pair's_order": {"agree": 281, "disagree": 38, "too_close_to_tell": 6}}, "PBEsol against r²SCAN+rVV10": {"on_each_member's_sign": {"agree": 26, "disagree": 0}, "on_each_pair's_order": {"agree": 285, "disagree": 33, "too_close_to_tell": 7}, "mean_difference": -0.325, "mean_absolute_difference_as_percent_of_the_mean_size": 10.4, "mean_absolute_difference_in_changes_between_members_as_percent_of_their_mean_size": 44.2}, "RPBE against r²SCAN+rVV10": {"on_each_member's_sign": {"agree": 26, "disagree": 0}, "on_each_pair's_order": {"agree": 287, "disagree": 31, "too_close_to_tell": 7}, "mean_difference": 0.811, "mean_absolute_difference_as_percent_of_the_mean_size": 23.7, "mean_absolute_difference_in_changes_between_members_as_percent_of_their_mean_size": 30.8}}}]}